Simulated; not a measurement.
{"series": "on several surfaces: first HfCp(NMe₂)₃ binds at X–H and loses NMe₂ as HNMe₂; and in this step the radical OH replaces the grafted group's NMe₂, which leaves as a radical", "what_changes": "the surface", "about": "These values are gathered from the members' own records, and the series may have further members that aren't given here. A pair of members is compared in the methods that have both. The methods disagree on it if two put it in opposite orders, each by more than any stated margin, and it's otherwise too close to tell if one is within that margin. Signs are counted likewise. A percentage is null where the mean size is within the margin. Agreement between methods doesn't show that they're right.", "quantities": [{"quantity": "the reaction energy, in eV", "methods_and_checks": ["Plane-wave PAW DFT on slabs in the DFT code, with no zero-point terms. A learned potential proposed the structures, r²SCAN+rVV10 converged them, and any other method is a single point on those. This sort of step hasn't been checked against measurements. Where 17 of our saddles' energies from the gas were set against experiments, mostly for small molecules on silicon and metals, r²SCAN+rVV10 was off by 0.38 eV on average (70% of their mean size), and too low in 16. On the same structures the error was 0.30 eV (55%) in rev-vdW-DF2, 0.28 eV (51%) in RPBE. RPBE has no dispersion term, so can put a state that dispersion binds, as it does a large adsorbed molecule, far too high. The methods' agreement is therefore also counted without it."], "members": [{"member": "hydroxylated monoclinic HfO₂(-111), with 2.3 terminal OH and 2.3 bridging OH per nm²", "r²SCAN+rVV10": -2.24, "HSE06-D3(BJ)": -2.09, "rev-vdW-DF2": -2.27, "RPBE": -2.93, "ωB97M-V": -2.05}, {"member": "α-cristobalite SiO₂(101) with 4.9 single silanols per nm²", "r²SCAN+rVV10": -1.76, "HSE06-D3(BJ)": -1.66, "rev-vdW-DF2": -1.77, "RPBE": -2.14, "ωB97M-V": -1.64}], "agreement": {"margin": 0.03, "all methods but RPBE": {"on_each_member's_sign": {"agree": 2, "disagree": 0}, "on_each_pair's_order": {"agree": 1, "disagree": 0}}, "all methods": {"on_each_member's_sign": {"agree": 2, "disagree": 0}, "on_each_pair's_order": {"agree": 1, "disagree": 0}}, "HSE06-D3(BJ) against r²SCAN+rVV10": {"on_each_member's_sign": {"agree": 2, "disagree": 0}, "on_each_pair's_order": {"agree": 1, "disagree": 0}, "mean_difference": 0.125, "mean_absolute_difference_as_percent_of_the_mean_size": 6.3, "mean_absolute_difference_in_changes_between_members_as_percent_of_their_mean_size": 10.4}, "rev-vdW-DF2 against r²SCAN+rVV10": {"on_each_member's_sign": {"agree": 2, "disagree": 0}, "on_each_pair's_order": {"agree": 1, "disagree": 0}, "mean_difference": -0.02, "mean_absolute_difference_as_percent_of_the_mean_size": 1.0, "mean_absolute_difference_in_changes_between_members_as_percent_of_their_mean_size": 4.2}, "ωB97M-V against r²SCAN+rVV10": {"on_each_member's_sign": {"agree": 2, "disagree": 0}, "on_each_pair's_order": {"agree": 1, "disagree": 0}, "mean_difference": 0.155, "mean_absolute_difference_as_percent_of_the_mean_size": 7.8, "mean_absolute_difference_in_changes_between_members_as_percent_of_their_mean_size": 14.6}, "RPBE against r²SCAN+rVV10": {"on_each_member's_sign": {"agree": 2, "disagree": 0}, "on_each_pair's_order": {"agree": 1, "disagree": 0}, "mean_difference": -0.535, "mean_absolute_difference_as_percent_of_the_mean_size": 26.8, "mean_absolute_difference_in_changes_between_members_as_percent_of_their_mean_size": 64.6}}}]}